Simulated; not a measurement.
{"formula": "SrLaGaO4", "space_group": "Cmcm", "property": "relaxed structure and formation energy", "method": {"name": "r²SCAN", "program": "dft", "known_error": "On oxides and halides in our tests, it missed measured formation enthalpies by 0.07 eV per atom and volumes by 1% on average. Its competing phases and elements may have used any of our builds. Put on one zero, their energies agreed within 0.13 meV per atom in nine of ten, but about one magnetic run in fifty ended in another state."}, "notes": ["A learned potential took the relaxation's first steps, and DFT finished it. No distortion of lower symmetry was looked for, except any that an order of spins or orbitals brings, so the crystal may be unstable against one.", "The hull is built from a list of measured and predicted phases of these elements, in the same method. Most of those were relaxed by a learned potential and then loosely by DFT, which in a few left the potential's cell as it was.", "A label such as O1 counts that element's sites, in the structure's order.", "The gap in r²SCAN is typically 20 to 30% too narrow, by our tests."], "values": {"formation_energy_eV_per_atom": -2.985, "energy_above_hull_meV_per_atom": 7, "cohesive_energy_eV_per_atom": 5.83, "band_gap_eV": 3.82, "gap_is_direct": false, "least_direct_gap_eV": 3.85, "density_g_per_cm3": 6.41, "volume_Å3_per_atom": 13.33, "magnetic_order": "none", "dimensions_of_bonding": 3, "is_polar": false, "nearest_neighbours_Å": {"Ga–O": 1.92, "La–O": 2.37, "Sr–O": 2.44}, "neighbours": {"Sr": "9 O at 2.44 to 2.74 Å", "La": "9 O at 2.37 to 2.75 Å", "Ga": "6 O (4 at 1.92, 1 at 1.99 and 1 at 2.25 Å)", "O1": "1 Ga at 2.25 Å, 3 La (1 at 2.37 and 2 at 2.75 Å) and 2 Sr at 2.74 Å", "O2": "1 Ga at 1.99 Å, 3 Sr (1 at 2.44 and 2 at 2.73 Å) and 2 La at 2.73 Å", "O3": "2 Ga at 1.92 Å (180° apart), 2 La at 2.61 Å and 2 Sr at 2.65 Å"}, "shortest_distances_of_other_pairs_Å": {"La–Ga": 3.2, "Sr–Ga": 3.23, "Sr–La": 3.58, "Sr–Sr": 3.81, "Ga–Ga": 3.85, "La–La": 3.89}, "lowest_mixture_of_other_formulas": [{"formula": "La3GaO6", "space_group": "Cmc2_1", "share_of_atoms": 0.476, "formation_energy_eV_per_atom": -3.342, "structure_is_from": "the Materials Project"}, {"formula": "Sr4Ga2O7", "space_group": "P2_1/c", "share_of_atoms": 0.309, "formation_energy_eV_per_atom": -2.713, "structure_is_by_analogy": true}, {"formula": "Sr2Ga2O5", "space_group": "Pbca", "share_of_atoms": 0.214, "formation_energy_eV_per_atom": -2.596, "structure_is_from": "the Materials Project"}], "energy_above_that_mixture_meV_per_atom": 2}, "measured": ["Measured on SrLaGaO4 (K2NiF4 type, I4/mmm): density 6.388 g/cm³."], "structure": {"cell": {"a": 5.436, "b": 12.63, "c": 5.438}, "sites": [["Sr", "4c", 0, 0.1059, 0.25], ["La", "4c", 0, 0.3897, 0.25], ["Ga", "4c", 0, 0.7553, 0.25], ["O", "4c", 0, 0.5774, 0.25], ["O", "4c", 0, 0.9127, 0.25], ["O", "8d", 0.25, 0.25, 0]], "relaxed_in": "r²SCAN", "before_relaxation": {"source": "a calculated one from the Alexandria database", "space_group": "Cmcm", "cell": {"a": 5.488, "b": 12.734, "c": 5.49}, "sites": [["Sr", "4c", 0, 0.1053, 0.25], ["La", "4c", 0, 0.3903, 0.25], ["Ga", "4c", 0, 0.7567, 0.25], ["O", "4c", 0, 0.5744, 0.25], ["O", "4c", 0, 0.9135, 0.25], ["O", "8d", 0.25, 0.25, 0]]}}, "notes_on_the_results": {"notes": ["Through its 9 O, Sr shares faces with 5 La and 4 Ga, edges with 2 Sr and 2 La, and corners with 8 Sr and 1 Ga. Through its 9 O, La shares faces with 5 Sr and 4 Ga, edges with 2 Sr and 2 La, and corners with 8 La and 1 Ga. Through its 6 O, Ga shares faces with 4 Sr and 4 La, and corners with 1 Sr, 1 La and 4 Ga (Ga–O–Ga 180°).", "The formation energy is relative to fcc Sr (ferromagnetic in r²SCAN, unlike the real metal; the moments lower that metal by about 8 meV per Sr atom), double hcp La, α-Ga and O₂ molecules.", "The crystal lies 7 meV per atom above another structure of this formula, one from the Materials Project in space group I4mm. That structure has a formation energy of −2.992 eV per atom and 13.3 Å³ per atom, and is listed with 7 atoms in its primitive cell. On its own mesh of k-points, that structure's gap is 3.8 eV in r²SCAN.", "No moments survive from a start with parallel spins.", "The band gap is indirect, from a point near k = (0.21, 0, 0.19) to the zone-boundary point k = (0, 1, 0). The least direct gap lies at the zone-boundary point k = (0, 1, 0). Here k is in the reciprocal axes of the conventional cell."]}, "run_times": {"relaxation_and_ground_state": ["The learned potential PET-MAD, first guess at the structure, which DFT may not use (14 atoms): 12 s on 4 vCPUs (AMD EPYC).", "r²SCAN single point, 2 runs (14 atoms): 14 s (75 k-points, spin-polarised) and 14 s (200 k-points) on 4 vCPUs (AMD EPYC).", "r²SCAN relaxation (14 atoms, 75 k-points, 5 steps): 16 s on 4 vCPUs (AMD EPYC).", "r²SCAN single point with band energies, 3 runs (14 atoms, 75 k-points): from 10 s (bands at 10 k-points) to 16 s (bands at 63 k-points) on 4 vCPUs (AMD EPYC), summing to 38 s.", "Together these used 6.3 vCPU-minutes."]}}